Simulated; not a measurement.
{"formula": "AlN", "space_group": "P6_3mc", "property": "Bader charges", "method": {"name": "r²SCAN, with Bader's analysis of the density", "program": "our DFT code", "known_error": "In our tests on over 100 crystals, our DFT code's and VASP's mean charges of an element differed by 0.01 e in the median, and by about 0.3 e at most, in perchlorates, where our DFT code's match a calculation with all the electrons."}, "notes": ["A Bader charge is not an oxidation state: in a salt it's usually smaller, and in an alloy it also counts how the atoms share the space.", "Our own script averages the atoms' charges, and gives any maximum of the density on a bond between two like atoms of a non-metal or metalloid to those atoms.", "The remaining notes are on the crystal's structure and ground state.", "The gap in r²SCAN is typically 20 to 30% too narrow, by our tests."], "caution": "The crystal's structure or ground state is in some doubt; see the notes after the results.", "structure": {"cell": {"a": 3.107, "c": 4.978}, "sites": [["Al", "2b", "1/3", "2/3", 0], ["N", "2b", "1/3", "2/3", 0.3816]], "relaxed_in": "r²SCAN", "starting_structure": "a measured one from the Crystallography Open Database"}, "values": {"mean_charges_e": {"Al": 2.49, "N": -2.49}, "mean_basin_volumes_Å3": {"Al": 3.8, "N": 17.0}}, "ground_state": {"method": "r²SCAN", "program": "our DFT code", "energy_above_hull_meV_per_atom": 0, "magnetic_order": "none"}, "notes_on_the_results": {"notes": ["The remaining notes are on the crystal's structure and ground state.", "Only estimates put some other structures of this formula higher, so one may still be lower. They rest partly on a stored DFT result in our DFT code's r²SCAN, and partly on structures that a learned potential relaxed, and DFT didn't."]}, "run_times": {"this_property": ["Our DFT code, r²SCAN single point with Bader charges (4 atoms, 1,152 k-points): 2 s on 4 vCPUs (AMD EPYC 9R45)."]}}